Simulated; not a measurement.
{"formula": "Ag7Zr6F31", "space_group": "R-3", "property": "relaxed structure and formation energy", "method": {"name": "r²SCAN", "program": "dft", "known_error": "On oxides and halides in our tests, it missed measured formation enthalpies by 0.07 eV per atom and volumes by 1% on average. Its competing phases and elements may have used any of our builds. Put on one zero, their energies agreed within 0.13 meV per atom in nine of ten, but about one magnetic run in fifty ended in another state."}, "notes": ["The hull is built from a list of measured and predicted phases of these elements, in the same method. Most of those were relaxed by a learned potential and then loosely by DFT, which in a few left the potential's cell as it was.", "In our tests the cohesive energies of 22 transition metals missed by 0.4 eV per atom on average, and a compound carries its elements' errors in proportion.", "A label such as Ag1 counts that element's sites, in the structure's order.", "The formation energy is relative to fcc Ag, ω-Zr (lower in r²SCAN than its usual form) and F₂ molecules.", "Our list of phases has no other structure of this formula, so none was compared.", "r²SCAN puts Cu's and Ag's filled d levels too high, so such a compound's gap is typically 1 to 2 eV too narrow, and can close."], "caution": "Some of these results are doubtful; see the notes after them.", "structure": {"cell": {"a": 13.959, "c": 9.751}, "sites": [["Ag", "3a", 0, 0, 0], ["Ag", "18f", 0.0287, 0.4453, 0.6568], ["Zr", "18f", 0.0541, 0.8661, 0.3292], ["F", "3b", 0, 0, 0.5], ["F", "18f", 0.0229, 0.4475, 0.9261], ["F", "18f", 0.0363, 0.9108, 0.7174], ["F", "18f", 0.0413, 0.429, 0.4032], ["F", "18f", 0.048, 0.2104, 0.4976], ["F", "18f", 0.0547, 0.8752, 0.1175]], "relaxed_in": "r²SCAN", "before_relaxation": {"source": "a measured one from the Crystallography Open Database", "space_group": "R-3", "cell": {"a": 14.009, "c": 9.79}, "sites": [["Ag", "3a", 0, 0, 0], ["Ag", "18f", 0.0289, 0.4447, 0.6576], ["Zr", "18f", 0.054, 0.8661, 0.3288], ["F", "3b", 0, 0, 0.5], ["F", "18f", 0.0224, 0.4479, 0.9265], ["F", "18f", 0.0359, 0.9112, 0.7148], ["F", "18f", 0.0425, 0.4299, 0.4024], ["F", "18f", 0.0476, 0.2085, 0.4976], ["F", "18f", 0.0546, 0.8758, 0.1194]]}}, "values": {"formation_energy_eV_per_atom": -3.162, "energy_above_hull_meV_per_atom": 0, "cohesive_energy_eV_per_atom": 5.01, "band_gap_eV": 3.28, "gap_is_direct": false, "least_direct_gap_eV": 3.31, "density_g_per_cm3": 5.73, "volume_Å3_per_atom": 12.47, "magnetic_order": "none", "dimensions_of_bonding": 3, "is_polar": false, "nearest_neighbours_Å": {"Zr–F": 2.06, "Ag–F": 2.44, "F–F": 2.63}, "neighbours": {"Ag1": "6 F at 2.50 Å [AgF₆ octahedron, angles 79 to 101°]", "Ag2": "7 F at 2.44 to 2.63 Å [1 more F at 2.95 Å]", "Zr": "9 F (8 at 2.06 to 2.20 and 1 at 2.87 Å)", "F1": "12 F (6 at 2.63 and 6 at 2.67 Å) and 6 Zr at 2.87 Å", "F2": "2 Zr at 2.18 and 2.20 Å (115° apart) and 2 Ag at 2.60 and 2.63 Å", "F3 and F5": "2 Zr at 2.11 to 2.15 Å (145 to 147° apart)", "F4 and F6": "1 Zr at 2.06 to 2.07 Å and 3 Ag at 2.44 to 2.51 Å"}, "shortest_distances_of_other_pairs_Å": {"Ag–Ag": 3.68, "Zr–Zr": 3.69, "Ag–Zr": 3.81}, "lowest_mixture_of_other_formulas": [{"formula": "Ag2ZrF6", "space_group": "C2/c", "share_of_atoms": 0.716, "formation_energy_eV_per_atom": -2.796, "structure_is_by_analogy": true}, {"formula": "ZrF4", "space_group": "P2_1/c", "share_of_atoms": 0.284, "formation_energy_eV_per_atom": -4.045, "structure_is_from": "the Materials Project"}], "energy_above_that_mixture_meV_per_atom": -11}, "measured": ["Measured at an unlisted temperature: a = 14.009 Å and c = 9.790 Å (Koller and Müller, Zeitschrift für anorganische und allgemeine Chemie, 2000; COD 1509959). The relaxed volume is 1.1% smaller. In the measured cell, the relaxed fractional coordinates put every atom within 0.03 Å of its measured place.", "Measured: volume 12.61 Å³/atom (diffraction)."], "notes_on_the_results": {"notes": ["A learned potential took the relaxation's first steps, and DFT finished it. Its relaxation looked for no distortion of lower symmetry, except any that an order of spins or orbitals brings. A separate calculation of its harmonic phonons, in the same method, gave an imaginary mode. That may mean that the crystal would distort at 0 K. These values are for the structure as given.", "Through its 6 F, Ag1 shares edges with 6 Ag, and corners with 6 Zr. Through its 7 F, Ag2 shares edges with 6 Ag and 3 Zr, and corners with 3 Zr. Through its 9 F, Zr shares edges with 3 Ag and 5 Zr, and corners with 4 Ag and 1 Zr.", "The relaxed crystal is itself among the listed phases, one from the Materials Project, and the Materials Project or the COD lists a sample in its space group.", "No moments survive from a start with parallel spins.", "The band gap is indirect, from the zone-boundary point k = (0.5, 0, 0.5) to Γ. The least direct gap lies at Γ. Here k is in the reciprocal axes of the conventional cell."]}, "run_times": {"relaxation_and_ground_state": ["The learned potential PET-MAD, first guess at the structure, which DFT may not use (44 atoms): 12 s on 4 vCPUs (Intel Xeon).", "r²SCAN single point (44 atoms, 3×3×3 k-mesh, spin-polarised): 1.8 min on 4 vCPUs (AMD EPYC 7R43).", "r²SCAN relaxation (44 atoms, 3×3×3 k-mesh, 6 steps): 10 s on 16 vCPUs (AMD EPYC).", "r²SCAN relaxation (44 atoms, 80 k-points, 2 steps): 3 s on one H100 GPU.", "r²SCAN single point with band energies, 2 runs (44 atoms, 3×3×3 k-mesh): 17 s (bands at 31 k-points) and 21 s (bands at 47 k-points) on 16 vCPUs (AMD EPYC).", "Together these used 21 vCPU-minutes and 3 s of an H100."]}}